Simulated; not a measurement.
{"formula": "Li2MgSiS4", "space_group": "Pmn2_1", "property": "band gap", "method": {"name": "HSE06, without phonons or spin–orbit coupling, but for the values that name the coupling", "program": "dft", "known_error": "In our tests on crystals other than halides to which it gave 4 to 6 eV, HSE06 missed 14 measured band gaps by 0.4 eV on average, nearly always too narrow, and 28 edges of absorption by as much, either way."}, "notes": ["Coordinates of k are in the reciprocal axes of the conventional cell."], "structure": {"cell": {"a": 7.566, "b": 6.814, "c": 6.253}, "sites": [["Li", "4b", 0.245, 0.1692, 0], ["Mg", "2a", 0, 0.3551, 0.4972], ["Si", "2a", 0, 0.6728, 0.0024], ["S", "2a", 0, 0.3771, 0.8924], ["S", "2a", 0, 0.6827, 0.3428], ["S", "4b", 0.2285, 0.825, 0.8887]], "relaxed_in": "r²SCAN", "starting_structure": "a calculated one from the Alexandria database"}, "values": {"band_gap_eV": 4.49, "gap_type": "direct", "valence_top_at": "zone-boundary point k = (0, 0.5, 0)", "conduction_bottom_at": "zone-boundary point k = (0, 0.5, 0)", "least_direct_gap_eV": 4.49, "band_gap_with_spin_orbit_eV": 4.49}, "ground_state": {"method": "r²SCAN", "program": "dft", "energy_above_hull_meV_per_atom": 0, "band_gap_eV": 3.8, "magnetic_order": "none"}, "notes_on_the_results": {"notes": ["The valence bands are as high at Γ, to within 0.01 eV.", "Spin–orbit coupling doesn't change the gap in r²SCAN on this structure, and so is taken not to change HSE06's."]}, "run_times": {"this_property": ["HSE06 single point with band energies (16 atoms, 3×3×3 k-mesh, bands at 9 k-points): 30 s on 16 vCPUs (AMD EPYC).", "r²SCAN+SOC single point with band energies (16 atoms, 36 k-points, with a search for the band edges over many further k-points): 1.8 min on 16 vCPUs (Intel Xeon).", "Together these used 37 vCPU-minutes.", "Of these, the runs added for a study of the band edges with spin–orbit coupling (methods run: r²SCAN+SOC) used 29 vCPU-minutes.", "A calculation may also rest on runs that weren't added for it."]}}